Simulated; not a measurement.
{"formula": "CaGa2Se4", "space_group": "I422", "property": "point defect", "of": {"defect": "interstitial H"}, "method": {"name": "HSE06 supercell at one k-point, with the atoms held where r²SCAN+rVV10 left them after a search in PBEsol, and corrected for its size", "program": "VASP 6.6.1, with our DFT code for the band gap and the permittivities, and pydefect 0.10.1 for the correction", "known_error": "Hydrogen's levels were 0.09 eV from measured ones on average in eight semiconductors."}, "notes": ["Charges from +1 to −3 were calculated, in a supercell of 56 atoms whose images lie 12.3 Å apart. There, at one mean-value k-point, away from Γ, VASP relaxed twelve defect structures with PBEsol, and then, with r²SCAN+rVV10, the best at each charge that the defect held. A relaxation stops, often at its first step in the second functional, once it is predicted to gain under 4 meV more in the first or 8 meV in the second, and that gain is counted. One that runs out of steps may have up to 50 meV left. The size correction (after Kumagai and Oba) uses a static permittivity of 11.6 to 18.2 by axis.", "Only its likeliest places were calculated, so a lower one may have been missed. Only the nearest neighbours are listed, so longer bonds may be left out.", "The remaining notes are on the crystal's structure and ground state.", "The gap in r²SCAN+rVV10 is typically 20 to 30% too narrow, by our tests."], "caution": "Some of these results are doubtful; see the notes after them.", "values": {"host_band_gap_eV": 2.63, "stable_charges": [1, -1], "transition_levels": [{"charges": "+1/-1", "above_valence_band_eV": 1.84, "below_conduction_band_eV": 0.79}]}, "structure": {"cell": {"a": 7.487, "c": 6.196}, "sites": [["Ca", "2a", 0, 0, 0], ["Ga", "4c", 0, 0.5, 0], ["Se", "8j", 0.1749, 0.6749, 0.25]], "relaxed_in": "r²SCAN+rVV10", "starting_structure": "a calculated one from the Alexandria database"}, "ground_state": {"method": "r²SCAN+rVV10", "program": "our DFT code", "energy_above_hull_meV_per_atom": 34, "magnetic_order": "none"}, "notes_on_the_results": {"notes": ["VASP then ran HSE06 on four of the defect's structures and on the perfect cell, with the atoms held. Those are the states that were stable in r²SCAN or might become so, and the hybrid hasn't tested any other charge. The valence-band top is the perfect cell's highest level, moved by r²SCAN's step from its k-point to the true top, and the gap of 2.6 eV is HSE06's by our DFT code.", "As the Fermi level rises through the gap, the defect's charge goes from +1 to −1. (+1/−1) lies 1.84 eV above the valence-band top and 0.79 eV below the conduction-band bottom. It takes more than one electron at once (negative U), and there the charge 0 lies 0.66 eV higher.", "Counting from the valence-band top, the study from r²SCAN+rVV10's energies, in the same gap, has (+1/−1) at 1.70 eV.", "At a charge of +1, it has 1 Se at 1.49 Å. At a charge of −1, it has 2 Ca at 2.08 Å, and 2 Ca atoms have moved 1.0 Å towards it.", "HSE06 often makes so wide a gap too narrow, by a few tenths of an eV or, in the widest, by over 2 eV, so levels may lie further from one edge or both than is given, and one just inside the true gap may be missed.", "The remaining notes are on the crystal's structure and ground state.", "The crystal lies 34 meV per atom above another structure of this formula, a measured one (COD 1537523) in space group Fddd."]}, "run_times": {"this_property": ["Our DFT code, r²SCAN single point, 2 runs (7 atoms): 6 s (45 k-points) and 11 s (6×6×6 k-mesh) on 4 vCPUs (AMD EPYC).", "Our DFT code, r²SCAN single point with band energies, 4 runs (7 atoms): from 4 s (5×5×5 k-mesh, bands at 4 k-points) to 14 s (45 k-points, bands at 61 k-points) on 4 vCPUs (AMD EPYC), summing to 35 s.", "Our DFT code, HSE06 single point with band energies (7 atoms, 45 k-points, bands at 6 k-points): 69 s on 16 vCPUs (Intel Xeon).", "Our DFT code, r²SCAN DFPT Γ-point phonons, permittivity and Born charges with their ground state (7 atoms, 5×5×5 k-mesh, further k-points of its own for the field's response): 53 s on 16 vCPUs (Intel Xeon).", "pydefect, finite-size charge corrections, 24 runs: 2 to 3 s each on 4 vCPUs, summing to 55 s.", "Its runs, timed or not, include those on the perfect crystal, and the semilocal search for the defect's structures."]}}